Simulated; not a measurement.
{"material": "amorphous Ti₀.₉Zr₀.₁O₂ on GaSb", "family": "amorphous insulators on silicon, germanium and other cubic channels", "design": {"channel": "GaSb", "host": "Ti", "guest": "Zr", "share": 0.1, "nitrogen": 0}, "what": "one periodic stack of amorphous Ti₀.₉Zr₀.₁O₂ and GaSb(001), with two interfaces", "formula": "Ga48Ti47Zr5O116Sb40", "method": "A stack is periodic, with two abrupt interfaces on GaSb(001), and has no native oxide, interlayer, hydrogen or fixed charge. Both of the channel's faces end in Ga. The insulator has just enough extra anions to take the electrons of the faces' cut bonds. The insulator was melted and quenched between the faces by the learned potential PET-MAD, with every mass set to 25 u, under restraints that keep the channel whole, its back bonds free of anions, the anions apart and the film unpolarised. Then r²SCAN relaxed it for up to about eight steps at one k-point, with the channel's inner planes held, and lined up the two sides by the potentials at their atoms. The insulator's edges are medians over 6 cells of the glass alone, which PET-MAD quenched and r²SCAN relaxed. They are from PBE0 with 1/ε∞ of exact exchange, in one snapshot of PET-MAD's zero-point and 300 K vibrations. The channel's edges are HSE06's at r²SCAN's lattice, with the valence edge raised as spin–orbit coupling raises r²SCAN's. The code is our DFT code, but for the channel's lattice and spin–orbit shift and the glass's ε∞, which are VASP's.", "check_against_measurements": {"summary": "This method failed its check, against internal photoemission from one group on 12 channels and photoemission from seven groups on silicon. Between channels, a change in the insulator's conduction edge over the channel's valence edge was 0.68 eV off (root mean square), where 0.5 was allowed and predicting no change gives 0.70. A change of insulator was 0.69 eV off for electrons, against 0.64, and 0.87 for holes, against 0.92. Without silica, both were about twice as far off as predicting no change. Against internal photoemission, the conduction edges of insulators other than silica lay 0.5 eV too low on silicon, on average, and 0.5 eV too high on germanium. Barriers for holes were 0.7 eV too high on average, and Al₂O₃'s and HfO₂'s on silicon 0.9 to 2.3 eV too high. Nine of the alloy channels weren't compared, SiGe among them. The channel's gap, which the barrier for electrons subtracts, is unchecked, as are the density, the permittivity and the bonds.", "properties": {}}, "caveats": ["The potential feels no long-range field, and it sets where the ions near the interface end up, and so the interface's dipole. Melting eight pairs again in r²SCAN moved their mean barriers by up to 0.7 eV, and the standard errors leave that out.", "A stack has a gap if r²SCAN gives it over 0.3 eV at its one k-point. The others are averaged in, and the mean is unsound if they are the majority.", "By our own rule, a cell is partly crystallised if its cations' strongest Bragg peak is over half a perfect crystal's. Glassy ones have 0.15 to 0.4 of it, and some lie between.", "The hybrid's gaps of these glasses can miss those of real films by about 2 eV either way. Silica's is 9.9 eV against a measured 8.9 (Afanas'ev and Stesmans, 2000)."], "this_stack": {"electron_barrier_ev": 0.859, "hole_barrier_ev": 3.46, "r2scan_gap_at_one_k_point_ev": 0.886}, "mean_of_all_stacks": {"electron_barrier_ev": 0.748, "hole_barrier_ev": 3.571, "percent_with_a_gap": 90.0}, "partly_crystallised": false, "strongest_bragg_peak_of_the_cations": 0.28, "mean_atom_of_the_channel_faces": {"bonds_to_insulator_anions": 2.125, "bonds_to_insulator_cations": 0.062, "bonds_along_the_face": 0.0, "share_with_under_four_bonds": 0.0}, "largest_force_left_ev_angstrom": 0.49, "quench_ps": 13.8, "structure_from_learned_potential": {"lattice_angstrom": [[12.272, 0.0, 0.0], [0.0, 12.272, 0.0], [0.0, 0.0, 33.393]], "sites_fractional": [["Ga", 0.9818, 0.9796, 0.4637], ["Ga", 0.2127, 0.2233, 0.4571], ["Ga", 0.016, 0.4978, 0.4858], ["Ga", 0.1971, 0.6981, 0.4562], ["Ga", 0.5128, 0.0014, 0.4551], ["Ga", 0.704, 0.2189, 0.4545], ["Ga", 0.5114, 0.4736, 0.4637], ["Ga", 0.7614, 0.7748, 0.4555], ["Sb", 0.1103, 0.3844, 0.42], ["Sb", 0.3639, 0.115, 0.4143], ["Sb", 0.1106, 0.8628, 0.4142], ["Sb", 0.3742, 0.61, 0.4196], ["Sb", 0.6118, 0.3627, 0.4075], ["Sb", 0.8727, 0.1227, 0.4172], ["Sb", 0.622, 0.8735, 0.4072], ["Sb", 0.8772, 0.6147, 0.4204], ["Ga", 0.9969, 0.2511, 0.3706], ["Ga", 0.2416, 0.99, 0.3685], ["Ga", 0.9846, 0.7392, 0.3685], ["Ga", 0.2471, 0.4943, 0.3703], ["Ga", 0.4859, 0.2369, 0.3657], ["Ga", 0.7535, 0.0031, 0.3672], ["Ga", 0.4912, 0.7406, 0.3685], ["Ga", 0.7507, 0.5022, 0.37], ["Sb", 0.125, 0.125, 0.3216], ["Sb", 0.375, 0.375, 0.3216], ["Sb", 0.125, 0.625, 0.3216], ["Sb", 0.375, 0.875, 0.3216], ["Sb", 0.625, 0.125, 0.3216], ["Sb", 0.875, 0.375, 0.3216], ["Sb", 0.625, 0.625, 0.3216], ["Sb", 0.875, 0.875, 0.3216], ["Ga", 0.0, 0.0, 0.2756], ["Ga", 0.25, 0.25, 0.2756], ["Ga", 0.0, 0.5, 0.2756], ["Ga", 0.25, 0.75, 0.2756], ["Ga", 0.5, 0.0, 0.2756], ["Ga", 0.75, 0.25, 0.2756], ["Ga", 0.5, 0.5, 0.2756], ["Ga", 0.75, 0.75, 0.2756], ["Sb", 0.125, 0.375, 0.2297], ["Sb", 0.375, 0.125, 0.2297], ["Sb", 0.125, 0.875, 0.2297], ["Sb", 0.375, 0.625, 0.2297], ["Sb", 0.625, 0.375, 0.2297], ["Sb", 0.875, 0.125, 0.2297], ["Sb", 0.625, 0.875, 0.2297], ["Sb", 0.875, 0.625, 0.2297], ["Ga", 0.0, 0.25, 0.1837], ["Ga", 0.25, 0.0, 0.1837], ["Ga", 0.0, 0.75, 0.1837], ["Ga", 0.25, 0.5, 0.1837], ["Ga", 0.5, 0.25, 0.1837], ["Ga", 0.75, 0.0, 0.1837], ["Ga", 0.5, 0.75, 0.1837], ["Ga", 0.75, 0.5, 0.1837], ["Sb", 0.125, 0.125, 0.1378], ["Sb", 0.375, 0.375, 0.1378], ["Sb", 0.125, 0.625, 0.1378], ["Sb", 0.375, 0.875, 0.1378], ["Sb", 0.625, 0.125, 0.1378], ["Sb", 0.875, 0.375, 0.1378], ["Sb", 0.625, 0.625, 0.1378], ["Sb", 0.875, 0.875, 0.1378], ["Ga", 0.0036, 0.9993, 0.0891], ["Ga", 0.2516, 0.2497, 0.0887], ["Ga", 0.9984, 0.5036, 0.0921], ["Ga", 0.2375, 0.7626, 0.0933], ["Ga", 0.4991, 0.0016, 0.0908], ["Ga", 0.7473, 0.2509, 0.092], ["Ga", 0.498, 0.4989, 0.0911], ["Ga", 0.753, 0.7484, 0.0913], ["Sb", 0.1237, 0.3849, 0.0456], ["Sb", 0.379, 0.1211, 0.0402], ["Sb", 0.1335, 0.8837, 0.039], ["Sb", 0.3629, 0.6338, 0.0536], ["Sb", 0.6144, 0.3624, 0.0447], ["Sb", 0.8788, 0.1338, 0.046], ["Sb", 0.6233, 0.8703, 0.0471], ["Sb", 0.8832, 0.6316, 0.0435], ["Ga", 0.9698, 0.2938, 0.0019], ["Ga", 0.2945, 0.975, 0.9883], ["Ga", 0.0302, 0.7364, 0.9937], ["Ga", 0.2353, 0.5323, 0.003], ["Ga", 0.5303, 0.2066, 0.9912], ["Ga", 0.7368, 0.0124, 0.0067], ["Ga", 0.4636, 0.7705, 0.0069], ["Ga", 0.7651, 0.4773, 0.0093], ["O", 0.0742, 0.2014, 0.5607], ["O", 0.7148, 0.1552, 0.5826], ["O", 0.017, 0.9896, 0.5198], ["Ti", 0.6614, 0.1415, 0.5321], ["O", 0.2696, 0.2186, 0.5099], ["O", 0.7144, 0.8378, 0.7653], ["O", 0.335, 0.4649, 0.9694], ["O", 0.9044, 0.2505, 0.8187], ["Zr", 0.5449, 0.4096, 0.8532], ["Ti", 0.3988, 0.4959, 0.555], ["O", 0.7388, 0.8115, 0.6411], ["Ti", 0.0393, 0.9464, 0.7337], ["O", 0.2631, 0.3772, 0.8117], ["O", 0.8412, 0.0835, 0.8901], ["O", 0.2356, 0.4292, 0.7253], ["Ti", 0.2712, 0.69, 0.6761], ["O", 0.1746, 0.4499, 0.9168], ["O", 0.0502, 0.4143, 0.6151], ["O", 0.8795, 0.9288, 0.7219], ["Zr", 0.6056, 0.5818, 0.7727], ["O", 0.2672, 0.0404, 0.9391], ["Ti", 0.1711, 0.679, 0.5486], ["O", 0.3693, 0.3558, 0.8772], ["O", 0.4441, 0.0064, 0.708], ["O", 0.9155, 0.6268, 0.6221], ["O", 0.978, 0.497, 0.6939], ["Ti", 0.5919, 0.6028, 0.5849], ["O", 0.9894, 0.8518, 0.6299], ["O", 0.9649, 0.8003, 0.9504], ["Ti", 0.58, 0.5833, 0.9406], ["O", 0.4945, 0.5005, 0.9055], ["Ti", 0.1213, 0.9306, 0.6423], ["O", 0.1643, 0.2338, 0.8851], ["Ti", 0.0126, 0.3372, 0.5692], ["O", 0.4955, 0.6018, 0.542], ["Ti", 0.5927, 0.7915, 0.6461], ["O", 0.1091, 0.6177, 0.4921], ["O", 0.4626, 0.1754, 0.6371], ["O", 0.508, 0.9251, 0.6342], ["O", 0.1923, 0.7837, 0.9028], ["O", 0.7986, 0.9841, 0.9557], ["O", 0.061, 0.0155, 0.9244], ["O", 0.3837, 0.2888, 0.7484], ["Zr", 0.7953, 0.3971, 0.9208], ["O", 0.3474, 0.1376, 0.8681], ["Ti", 0.5649, 0.8517, 0.5386], ["O", 0.0483, 0.7729, 0.5462], ["Ti", 0.1798, 0.0652, 0.8979], ["O", 0.2604, 0.7642, 0.4996], ["O", 0.64, 0.6926, 0.9124], ["O", 0.2569, 0.794, 0.5712], ["O", 0.3838, 0.8629, 0.9779], ["O", 0.7558, 0.2436, 0.9332], ["O", 0.8593, 0.8839, 0.4757], ["O", 0.6218, 0.2848, 0.7258], ["Ti", 0.4863, 0.1714, 0.8912], ["O", 0.5166, 0.6524, 0.979], ["O", 0.2499, 0.001, 0.5255], ["Ti", 0.0025, 0.8945, 0.5669], ["O", 0.8085, 0.5594, 0.8947], ["O", 0.8535, 0.891, 0.566], ["O", 0.6206, 0.336, 0.6089], ["O", 0.6353, 0.9761, 0.5453], ["Ti", 0.2388, 0.3218, 0.7646], ["Ti", 0.815, 0.8445, 0.8216], ["O", 0.2759, 0.5591, 0.5472], ["O", 0.7073, 0.2826, 0.5079], ["O", 0.0589, 0.4116, 0.5282], ["O", 0.4174, 0.8199, 0.8549], ["O", 0.9016, 0.9003, 0.8607], ["Ti", 0.502, 0.3661, 0.7355], ["Ti", 0.4315, 0.0366, 0.6554], ["O", 0.672, 0.8029, 0.8431], ["O", 0.682, 0.8055, 0.5047], ["O", 0.1038, 0.1274, 0.4747], ["Ti", 0.1687, 0.7555, 0.7615], ["O", 0.8644, 0.6933, 0.6939], ["O", 0.4746, 0.3779, 0.6736], ["O", 0.0881, 0.0073, 0.6875], ["O", 0.54, 0.4277, 0.7887], ["Ti", 0.9398, 0.3638, 0.7866], ["Ti", 0.7219, 0.1049, 0.9263], ["O", 0.1391, 0.633, 0.9725], ["O", 0.2815, 0.7381, 0.7267], ["O", 0.3563, 0.5659, 0.6755], ["O", 0.6841, 0.3896, 0.878], ["Ti", 0.143, 0.0466, 0.805], ["O", 0.4624, 0.8998, 0.4944], ["Zr", 0.9058, 0.0955, 0.8352], ["Ti", 0.166, 0.643, 0.9153], ["Ti", 0.7918, 0.0352, 0.7467], ["O", 0.642, 0.1071, 0.9803], ["O", 0.1225, 0.6197, 0.5948], ["O", 0.071, 0.3652, 0.7603], ["O", 0.5124, 0.7049, 0.7861], ["O", 0.7918, 0.0749, 0.5131], ["O", 0.3793, 0.3371, 0.5787], ["O", 0.6597, 0.0278, 0.7249], ["O", 0.913, 0.7946, 0.7838], ["Ti", 0.8363, 0.53, 0.7105], ["O", 0.9386, 0.4863, 0.8158], ["O", 0.6453, 0.5011, 0.4864], ["O", 0.1143, 0.613, 0.7603], ["Ti", 0.7119, 0.6581, 0.867], ["O", 0.7938, 0.2458, 0.6597], ["Ti", 0.2775, 0.2591, 0.8496], ["O", 0.0435, 0.2686, 0.955], ["O", 0.2153, 0.1782, 0.7969], ["O", 0.9499, 0.406, 0.8937], ["Ti", 0.9292, 0.5666, 0.8614], ["Ti", 0.5286, 0.8191, 0.8197], ["O", 0.8238, 0.1755, 0.7369], ["O", 0.3029, 0.6049, 0.9], ["O", 0.2199, 0.9684, 0.8527], ["O", 0.7964, 0.0039, 0.8024], ["Ti", 0.1103, 0.5046, 0.725], ["O", 0.0523, 0.6178, 0.8817], ["Ti", 0.4901, 0.5323, 0.6663], ["Ti", 0.7567, 0.2753, 0.6083], ["O", 0.4851, 0.2369, 0.94], ["Ti", 0.4825, 0.3151, 0.6231], ["O", 0.0615, 0.0837, 0.8503], ["Ti", 0.2676, 0.825, 0.8577], ["Ti", 0.1293, 0.097, 0.5274], ["Ti", 0.7802, 0.9319, 0.5222], ["O", 0.5988, 0.7576, 0.5824], ["O", 0.2138, 0.7576, 0.8151], ["O", 0.1066, 0.9871, 0.5924], ["O", 0.5739, 0.8101, 0.6999], ["O", 0.702, 0.5248, 0.5651], ["O", 0.5959, 0.6338, 0.6446], ["Ti", 0.0771, 0.3422, 0.9117], ["O", 0.5096, 0.93, 0.7858], ["O", 0.6936, 0.4959, 0.9592], ["O", 0.8594, 0.3363, 0.5742], ["Ti", 0.8265, 0.7774, 0.7413], ["O", 0.2996, 0.9863, 0.6368], ["O", 0.8385, 0.3985, 0.7468], ["O", 0.5071, 0.1771, 0.5384], ["Ti", 0.7425, 0.4417, 0.5194], ["O", 0.7489, 0.4498, 0.6831], ["O", 0.8686, 0.3933, 0.982], ["O", 0.0615, 0.804, 0.7249], ["O", 0.5989, 0.0746, 0.898], ["O", 0.0057, 0.0505, 0.7782], ["Ti", 0.0447, 0.5513, 0.6338], ["O", 0.1476, 0.5958, 0.6759], ["O", 0.4771, 0.501, 0.6073], ["O", 0.6322, 0.5685, 0.8351], ["Ti", 0.3978, 0.2673, 0.5302], ["Ti", 0.3459, 0.8495, 0.6137], ["O", 0.4011, 0.743, 0.643], ["O", 0.868, 0.4842, 0.4989], ["Ti", 0.7623, 0.2969, 0.7098], ["O", 0.7576, 0.618, 0.7512], ["O", 0.536, 0.5222, 0.7214], ["O", 0.5384, 0.2486, 0.8503], ["O", 0.4326, 0.4037, 0.5067], ["Ti", 0.5521, 0.9297, 0.7329], ["O", 0.2076, 0.8074, 0.6469], ["Zr", 0.9261, 0.9325, 0.9203], ["O", 0.4294, 0.8817, 0.5664], ["O", 0.8475, 0.693, 0.8434], ["Ti", 0.876, 0.7546, 0.6436], ["Ti", 0.3378, 0.4683, 0.9164], ["O", 0.1665, 0.9292, 0.7693], ["Ti", 0.3247, 0.8791, 0.5245], ["O", 0.609, 0.1082, 0.4731]]}, "structure_after_r2scan": {"lattice_angstrom": [[12.272, 0.0, 0.0], [0.0, 12.272, 0.0], [0.0, 0.0, 33.393]], "sites_fractional": [["Ga", 0.9959, 0.9865, 0.4628], ["Ga", 0.2203, 0.2149, 0.4579], ["Ga", 0.0281, 0.491, 0.4844], ["Ga", 0.2049, 0.6966, 0.4546], ["Ga", 0.5228, 0.0022, 0.4541], ["Ga", 0.7129, 0.2202, 0.4531], ["Ga", 0.5202, 0.4767, 0.4619], ["Ga", 0.7738, 0.7769, 0.4532], ["Sb", 0.1196, 0.3771, 0.421], ["Sb", 0.3692, 0.112, 0.4144], ["Sb", 0.1153, 0.8607, 0.414], ["Sb", 0.3798, 0.6103, 0.419], ["Sb", 0.6176, 0.3623, 0.4067], ["Sb", 0.8785, 0.1232, 0.4168], ["Sb", 0.6296, 0.8727, 0.4067], ["Sb", 0.8849, 0.6151, 0.4199], ["Ga", 0.9996, 0.2524, 0.3701], ["Ga", 0.2433, 0.9894, 0.3682], ["Ga", 0.9871, 0.7411, 0.3676], ["Ga", 0.25, 0.4941, 0.3704], ["Ga", 0.4872, 0.2379, 0.3656], ["Ga", 0.7567, 0.0054, 0.3665], ["Ga", 0.4938, 0.743, 0.368], ["Ga", 0.7541, 0.5051, 0.3695], ["Sb", 0.125, 0.125, 0.3216], ["Sb", 0.375, 0.375, 0.3216], ["Sb", 0.125, 0.625, 0.3216], ["Sb", 0.375, 0.875, 0.3216], ["Sb", 0.625, 0.125, 0.3216], ["Sb", 0.875, 0.375, 0.3216], ["Sb", 0.625, 0.625, 0.3216], ["Sb", 0.875, 0.875, 0.3216], ["Ga", 0.0, 0.0, 0.2756], ["Ga", 0.25, 0.25, 0.2756], ["Ga", 0.0, 0.5, 0.2756], ["Ga", 0.25, 0.75, 0.2756], ["Ga", 0.5, 0.0, 0.2756], ["Ga", 0.75, 0.25, 0.2756], ["Ga", 0.5, 0.5, 0.2756], ["Ga", 0.75, 0.75, 0.2756], ["Sb", 0.125, 0.375, 0.2297], ["Sb", 0.375, 0.125, 0.2297], ["Sb", 0.125, 0.875, 0.2297], ["Sb", 0.375, 0.625, 0.2297], ["Sb", 0.625, 0.375, 0.2297], ["Sb", 0.875, 0.125, 0.2297], ["Sb", 0.625, 0.875, 0.2297], ["Sb", 0.875, 0.625, 0.2297], ["Ga", 0.0, 0.25, 0.1837], ["Ga", 0.25, 0.0, 0.1837], ["Ga", 0.0, 0.75, 0.1837], ["Ga", 0.25, 0.5, 0.1837], ["Ga", 0.5, 0.25, 0.1837], ["Ga", 0.75, 0.0, 0.1837], ["Ga", 0.5, 0.75, 0.1837], ["Ga", 0.75, 0.5, 0.1837], ["Sb", 0.125, 0.125, 0.1378], ["Sb", 0.375, 0.375, 0.1378], ["Sb", 0.125, 0.625, 0.1378], ["Sb", 0.375, 0.875, 0.1378], ["Sb", 0.625, 0.125, 0.1378], ["Sb", 0.875, 0.375, 0.1378], ["Sb", 0.625, 0.625, 0.1378], ["Sb", 0.875, 0.875, 0.1378], ["Ga", 0.0048, 0.0, 0.0899], ["Ga", 0.253, 0.2497, 0.0885], ["Ga", 1.0, 0.5038, 0.0929], ["Ga", 0.2423, 0.7591, 0.0929], ["Ga", 0.5002, 0.0005, 0.0904], ["Ga", 0.7495, 0.2492, 0.0924], ["Ga", 0.4986, 0.4982, 0.0916], ["Ga", 0.7505, 0.7515, 0.0916], ["Sb", 0.1267, 0.3893, 0.0453], ["Sb", 0.3848, 0.1234, 0.0391], ["Sb", 0.1377, 0.8877, 0.0402], ["Sb", 0.3694, 0.6328, 0.0514], ["Sb", 0.6193, 0.3649, 0.0453], ["Sb", 0.8831, 0.1347, 0.0457], ["Sb", 0.623, 0.87, 0.0448], ["Sb", 0.8856, 0.6358, 0.0452], ["Ga", 0.973, 0.2972, 0.0024], ["Ga", 0.2996, 0.9744, 0.9891], ["Ga", 0.0325, 0.7396, 0.9978], ["Ga", 0.2328, 0.5404, 0.0019], ["Ga", 0.5419, 0.212, 0.9926], ["Ga", 0.7426, 0.0131, 0.0068], ["Ga", 0.469, 0.7658, 0.0026], ["Ga", 0.7688, 0.4841, 0.0121], ["O", 0.0896, 0.1986, 0.5615], ["O", 0.7243, 0.1523, 0.5819], ["O", 0.0263, 0.9845, 0.5199], ["Ti", 0.6722, 0.1416, 0.5305], ["O", 0.2802, 0.2173, 0.5103], ["O", 0.7926, 0.824, 0.7629], ["O", 0.3204, 0.4729, 0.9643], ["O", 0.9387, 0.2451, 0.8211], ["Zr", 0.5394, 0.4272, 0.8542], ["Ti", 0.414, 0.4981, 0.5534], ["O", 0.7602, 0.8051, 0.6429], ["Ti", 0.0818, 0.981, 0.7284], ["O", 0.2862, 0.389, 0.8157], ["O", 0.8527, 0.0814, 0.8909], ["O", 0.261, 0.4524, 0.7326], ["Ti", 0.2877, 0.6934, 0.6765], ["O", 0.1923, 0.4063, 0.8998], ["O", 0.0683, 0.4102, 0.6162], ["O", 0.9221, 0.9542, 0.7195], ["Zr", 0.6163, 0.5776, 0.7696], ["O", 0.2691, 0.0366, 0.939], ["Ti", 0.1804, 0.6762, 0.5456], ["O", 0.391, 0.3648, 0.8799], ["O", 0.4551, 0.016, 0.7036], ["O", 0.9307, 0.6226, 0.625], ["O", 0.0004, 0.4947, 0.6952], ["Ti", 0.6076, 0.6037, 0.5834], ["O", 0.0068, 0.8529, 0.6289], ["O", 0.9993, 0.791, 0.9461], ["Ti", 0.5877, 0.5807, 0.9339], ["O", 0.472, 0.5393, 0.8984], ["Ti", 0.1419, 0.9331, 0.6379], ["O", 0.1586, 0.2024, 0.8845], ["Ti", 0.0275, 0.3336, 0.5703], ["O", 0.5109, 0.605, 0.5406], ["Ti", 0.6125, 0.7898, 0.645], ["O", 0.1215, 0.6129, 0.4918], ["O", 0.4798, 0.1741, 0.6325], ["O", 0.5323, 0.9262, 0.6323], ["O", 0.1963, 0.83, 0.8988], ["O", 0.804, 0.9797, 0.9557], ["O", 0.0574, 0.0158, 0.9241], ["O", 0.3936, 0.2882, 0.7476], ["Zr", 0.7966, 0.4104, 0.9245], ["O", 0.3675, 0.1616, 0.8683], ["Ti", 0.5807, 0.8492, 0.5364], ["O", 0.0548, 0.7667, 0.5454], ["Ti", 0.1821, 0.045, 0.8976], ["O", 0.267, 0.7619, 0.4989], ["O", 0.6539, 0.6899, 0.9065], ["O", 0.2648, 0.7924, 0.5701], ["O", 0.3819, 0.8586, 0.9763], ["O", 0.7616, 0.2524, 0.9261], ["O", 0.8699, 0.8874, 0.4737], ["O", 0.635, 0.2872, 0.7258], ["Ti", 0.5044, 0.1916, 0.8916], ["O", 0.5227, 0.6545, 0.9709], ["O", 0.2664, 0.9983, 0.5252], ["Ti", 0.0109, 0.8896, 0.5659], ["O", 0.8233, 0.5608, 0.8919], ["O", 0.8631, 0.8901, 0.565], ["O", 0.6365, 0.3382, 0.6076], ["O", 0.6468, 0.9759, 0.5429], ["Ti", 0.2581, 0.3345, 0.7688], ["Ti", 0.8535, 0.821, 0.8174], ["O", 0.2913, 0.5619, 0.5465], ["O", 0.7172, 0.2835, 0.5072], ["O", 0.0684, 0.4111, 0.5294], ["O", 0.4374, 0.8215, 0.8515], ["O", 0.9032, 0.8901, 0.8628], ["Ti", 0.512, 0.3651, 0.7348], ["Ti", 0.449, 0.0358, 0.6501], ["O", 0.6946, 0.7938, 0.8354], ["O", 0.6959, 0.8036, 0.5035], ["O", 0.1132, 0.1177, 0.4763], ["Ti", 0.1752, 0.7677, 0.7613], ["O", 0.8988, 0.6986, 0.6979], ["O", 0.4845, 0.3761, 0.6708], ["O", 0.1251, 0.0275, 0.6795], ["O", 0.5413, 0.4305, 0.7867], ["Ti", 0.9646, 0.3544, 0.7855], ["Ti", 0.7305, 0.1107, 0.9261], ["O", 0.1411, 0.6446, 0.9745], ["O", 0.2893, 0.7446, 0.727], ["O", 0.3728, 0.5695, 0.6758], ["O", 0.654, 0.4343, 0.8954], ["Ti", 0.1689, 0.0574, 0.8026], ["O", 0.475, 0.8977, 0.4938], ["Zr", 0.9189, 0.0898, 0.8373], ["Ti", 0.145, 0.6994, 0.919], ["Ti", 0.8119, 0.0364, 0.7451], ["O", 0.6568, 0.116, 0.9798], ["O", 0.1341, 0.6153, 0.5935], ["O", 0.0962, 0.3663, 0.76], ["O", 0.5291, 0.7084, 0.7822], ["O", 0.8043, 0.0769, 0.5123], ["O", 0.3924, 0.34, 0.5774], ["O", 0.6834, 0.015, 0.7208], ["O", 0.984, 0.8079, 0.7879], ["Ti", 0.8548, 0.522, 0.7123], ["O", 0.9644, 0.4758, 0.8149], ["O", 0.6555, 0.5033, 0.4844], ["O", 0.1148, 0.6289, 0.7587], ["Ti", 0.7262, 0.6551, 0.8618], ["O", 0.8014, 0.2349, 0.6599], ["Ti", 0.2806, 0.2739, 0.857], ["O", 0.0493, 0.2733, 0.9555], ["O", 0.2297, 0.1958, 0.803], ["O", 0.9542, 0.4071, 0.8941], ["Ti", 0.9486, 0.552, 0.8621], ["Ti", 0.5499, 0.8183, 0.8161], ["O", 0.8363, 0.1769, 0.7384], ["O", 0.2636, 0.6229, 0.9053], ["O", 0.2596, 0.9839, 0.8473], ["O", 0.8247, 0.0074, 0.7994], ["Ti", 0.1297, 0.5138, 0.7259], ["O", 0.0541, 0.6303, 0.8842], ["Ti", 0.5042, 0.5312, 0.6644], ["Ti", 0.7691, 0.2693, 0.6081], ["O", 0.4986, 0.2454, 0.9416], ["Ti", 0.4971, 0.3156, 0.6205], ["O", 0.0709, 0.0412, 0.8444], ["Ti", 0.2886, 0.8397, 0.8545], ["Ti", 0.1412, 0.0885, 0.5299], ["Ti", 0.7937, 0.9334, 0.5201], ["O", 0.6176, 0.7581, 0.5825], ["O", 0.2289, 0.7708, 0.813], ["O", 0.121, 0.9865, 0.588], ["O", 0.5871, 0.8102, 0.6989], ["O", 0.7158, 0.5242, 0.5635], ["O", 0.6109, 0.633, 0.6438], ["Ti", 0.0764, 0.3214, 0.9077], ["O", 0.542, 0.9301, 0.7815], ["O", 0.7055, 0.5146, 0.9625], ["O", 0.8758, 0.3291, 0.5762], ["Ti", 0.9192, 0.8053, 0.7378], ["O", 0.3174, 0.983, 0.6309], ["O", 0.8647, 0.3871, 0.7451], ["O", 0.5188, 0.1803, 0.5383], ["Ti", 0.7514, 0.4412, 0.517], ["O", 0.7696, 0.4428, 0.6827], ["O", 0.8678, 0.3943, 0.983], ["O", 0.0795, 0.8282, 0.7203], ["O", 0.6094, 0.0841, 0.8976], ["O", 0.0494, 0.0826, 0.7683], ["Ti", 0.0645, 0.5481, 0.6336], ["O", 0.1658, 0.5968, 0.6755], ["O", 0.4922, 0.5025, 0.6054], ["O", 0.6446, 0.5639, 0.8317], ["Ti", 0.4085, 0.2684, 0.5291], ["Ti", 0.3586, 0.8433, 0.611], ["O", 0.4175, 0.7456, 0.6435], ["O", 0.8793, 0.4763, 0.4973], ["Ti", 0.7752, 0.295, 0.7087], ["O", 0.7678, 0.5859, 0.7507], ["O", 0.5498, 0.5173, 0.7185], ["O", 0.5696, 0.2706, 0.8532], ["O", 0.4439, 0.4052, 0.5055], ["Ti", 0.562, 0.9351, 0.7274], ["O", 0.2221, 0.8064, 0.6461], ["Zr", 0.9284, 0.925, 0.9207], ["O", 0.4441, 0.8675, 0.565], ["O", 0.8674, 0.6774, 0.8357], ["Ti", 0.8982, 0.7516, 0.6454], ["Ti", 0.3272, 0.4885, 0.9124], ["O", 0.1973, 0.9453, 0.7647], ["Ti", 0.3378, 0.8742, 0.5233], ["O", 0.6187, 0.1092, 0.4728]]}, "definitions": "The barrier for holes is the channel's valence edge less the insulator's, and that for electrons is the insulator's conduction edge less the channel's. By our own rule, the glass's valence edge passes over one filled level for every 20 anions, which in oxides usually puts it 0.2 to 0.7 eV under the highest, and with nitrogen can put it further. Its conduction edge passes over up to as many empty levels that are spread over fewer than ten atoms.", "run_times": ["r²SCAN and HSE06 on the channel's crystal in our DFT code (8 atoms): 64 s on 16 vCPUs (AMD EPYC).", "melt, quench and vibrations of the glass with PET-MAD, 6 runs (102 atoms): 1,871 to 3,181 s each on 4 vCPUs (AMD EPYC).", "r²SCAN relaxation of the glass in our DFT code, 6 runs (102 atoms): 281 to 571 s each on 16 vCPUs (AMD EPYC, Intel Xeon).", "levels of the glass in our DFT code, once with HSE06 and twice with dielectric-dependent PBE0, 6 runs (102 atoms): 290 to 470 s each on 16 vCPUs (AMD EPYC, Intel Xeon).", "melt and quench of the insulator on the channel with PET-MAD, 10 runs (256 atoms): 940 to 3,460 s each on 16 vCPUs (AMD EPYC, Intel Xeon).", "r²SCAN relaxation of the stack in our DFT code, 10 runs (256 atoms): 298 to 806 s each on 16 vCPUs (AMD EPYC, Intel Xeon)."]}